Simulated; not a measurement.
{"formula": "Cs6Ag2Br3Cl", "space_group": "C2/m", "property": "effective masses", "method": {"name": "r²SCAN+rVV10 without spin–orbit coupling or phonons, as the bare bands' conductivity masses, averaged over each edge's carriers at 300 K", "program": "The DFT code and BoltzTraP2 26.3.1", "known_error": "We have no test on bands as narrow as its holes', whose masses depend strongly on the functional, and whose real carriers often hop as small polarons, while in our tests the electrons' masses of 12 semiconductors were 8% off HSE06's."}, "notes": ["A carrier's mass is the harmonic mean over directions.", "The distance to the next band is the least at one k-point, among the states within 0.1 eV of the edge.", "Values are capped at 50 mₑ. A heavier mass is only rough, and the interpolation's noise can make it far too light.", "Coordinates of k are in the reciprocal axes of the conventional cell.", "The remaining notes are on the crystal's structure and ground state.", "r²SCAN+rVV10 puts Cu's and Ag's filled d levels too high, so such a compound's gap is typically 1 to 2 eV too narrow, and can close."], "structure": {"cell": {"a": 22.381, "b": 5.093, "c": 10.308, "beta": 103.99}, "sites": [["Cs", "4i", 0.1639, 0, 0.0957], ["Cs", "4i", 0.1627, 0, 0.5806], ["Cs", "4i", 0.4979, 0, 0.7392], ["Ag", "4i", 0.3325, 0, 0.1593], ["Br", "2a", 0, 0, 0], ["Br", "4i", 0.3313, 0, 0.6585], ["Cl", "2c", 0, 0, 0.5]], "relaxed_in": "r²SCAN+rVV10", "starting_structure": "a calculated one from the Alexandria database"}, "values": {"electron_mass_mₑ": 0.66, "electron_masses_by_direction_mₑ": {"along b": 0.55, "at 10° from the normal to the ab plane": 0.6, "at 10° from a": 0.91}, "electron_density_of_states_mass_mₑ": 0.64, "effective_density_of_conduction_states_at_300_K_per_cm3": 1.3e+19, "conduction_bottom_at": "zone-boundary point k = (1, 0, −0.5)", "distance_to_the_next_conduction_band_eV": 0.12, "hole_mass_mₑ": 4.3, "hole_masses_by_direction_mₑ": {"along b": 1.5, "along c": "over 50", "normal to the bc plane": "over 50"}, "hole_density_of_states_mass_mₑ": 9.3, "effective_density_of_valence_states_at_300_K_per_cm3": 7.1e+20, "valence_top_at": "near k = (1, 0.42, −0.5)", "distance_to_the_next_valence_band_eV": 0.01}, "ground_state": {"method": "r²SCAN+rVV10", "program": "dft", "energy_above_hull_meV_per_atom": 116, "magnetic_order": "none"}, "notes_on_the_results": {"notes": ["Holes, whose edge lies at a point near k = (1, 0.42, −0.5): 1.50 mₑ along b, 59 along c and 150 normal to the bc plane, with a harmonic mean of 4.35. Their density-of-states mass, with all bands and valleys, is 9.30 mₑ. At the edge's own wavevector, the next band lies 0.12 eV lower. Among the states within 0.1 eV of the edge, that vertical distance falls to about 0.01 eV."]}, "run_times": {"this_property": ["r²SCAN+rVV10 single point with band energies, 6 runs (12 atoms, 25 k-points): from 10 s (bands at 33 k-points) to 38 s (bands at 320 k-points) on 16 vCPUs (Intel Xeon), summing to 2.8 min.", "r²SCAN+rVV10 single point with band energies (12 atoms, 25 k-points, bands at 1 k-point): 17 s on 4 vCPUs (Intel Xeon).", "BoltzTraP2, band interpolation and Boltzmann transport (12 atoms, 4 bands, 742 irreducible k-points): 14 s on 4 vCPUs (Intel Xeon).", "Together these used 46 vCPU-minutes."]}}